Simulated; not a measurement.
{"formula": "Fr6SnCl8", "space_group": "R-3", "property": "refractive index and optical absorption", "method": {"name": "r²SCAN+rVV10 by independent particles, moved to HSE06's gap, without excitons, local fields, phonons or spin–orbit coupling", "program": "dft", "known_error": "In our tests on 54 crystals with direct gaps over 1.2 eV, it missed the refractive index measured below the gap by 3% on average, while Abbe numbers were about a quarter too high, and absorption near the edge was often only half the measured."}, "notes": ["The onsets rest on HSE06's gap, which is too narrow in such halides, and leave out excitons, which lower a real edge and so take back part of that error. In our tests on five, that gap lay from 1.5 eV under the measured edge of absorption to 0.3 above it.", "The remaining notes are on the crystal's structure and ground state.", "Nearly all the compounds of Fr from which the hull is built are copies of like elements' compounds, so a missing competing phase is likelier than usual.", "The gap of a halide in r²SCAN+rVV10 is typically 25 to 35% too narrow, by our tests."], "caution": "Some of these results are doubtful; see the notes after them.", "structure": {"cell": {"a": 10.048, "c": 20.325}, "sites": [["Fr", "18f", 0.0182, 0.4098, 0.9154], ["Sn", "3a", 0, 0, 0], ["Cl", "6c", 0, 0, 0.3448], ["Cl", "18f", 0.0085, 0.2409, 0.0782]], "relaxed_in": "r²SCAN+rVV10", "starting_structure": "a guess, made by putting other elements into another crystal's structure, with its cell estimated from like compounds, by learned potentials and a fit to DFT's volumes"}, "values": {"refractive_index_at_long_wavelengths": 1.74, "electronic_permittivity": 3.02, "refractive_index_at_589_nm": 1.77, "birefringence_at_long_wavelengths": 0.002, "birefringence_at_589_nm": 0.003, "abbe_number": 28, "onset_of_direct_absorption_at_1_per_μm_eV": 4.58, "onset_above_band_gap_eV": 0.05, "onset_of_direct_absorption_at_10_per_μm_eV": 4.69, "direct_absorption_at_589_nm_per_μm": 0, "efficiency_of_an_ideal_solar_cell_0.5_μm_thick_by_direct_absorption_percent": 0.0}, "ground_state": {"method": "r²SCAN+rVV10", "program": "dft", "energy_above_hull_meV_per_atom": 43, "magnetic_order": "none"}, "notes_on_the_results": {"notes": ["Every transition is moved up by 0.63 eV, which makes the least direct gap 4.58 eV, as in HSE06. The band gap in HSE06 is 4.53 eV, and without phonons nothing is absorbed between the two.", "The transition across r²SCAN+rVV10's least direct gap, at Γ, is forbidden or nearly so: its Kane energy 2|p|²/m is under 0.01 eV. The first transition at that point whose mean Kane energy is 1 eV or more lies 0.37 eV higher.", "The polarisations' onsets lie close together: their spread, from where one reaches 1 per μm to where all do, is 0.02 eV.", "Up to 12 eV, the mean ε₂, smoothed, has peaks of 3.6 at 5.0 eV, 4.2 at 7.0 eV and 3.0 at 10.8 eV.", "Spin–orbit coupling, which is left out, narrows the least direct gap by 0.06 eV, and may move the onsets by as much."]}, "run_times": {"this_property": ["HSE06 single point with band energies (15 atoms, 16 k-points, bands at 1 k-point): 2.3 min on 32 vCPUs (Intel Xeon).", "r²SCAN+rVV10 single point with independent-particle optics (15 atoms, 50 k-points, 99 empty bands): 5.7 min on 4 vCPUs (AMD EPYC).", "r²SCAN+rVV10 single point with independent-particle optics (15 atoms, 50 k-points, 1 k-point for the optics, 46 empty bands): 29 s on 16 vCPUs (AMD EPYC).", "Together these used 1.8 vCPU-hours."]}}